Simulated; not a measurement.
{"step": "Al(CH3)* + H* → Al* + CH4*", "face": "Ni₂Al₃(10-11)", "about": "Part of a network of reactions for the thermal atomic layer deposition of Ni2Al3 on itself. The slab was cut from the crystal at rev-vdW-DF2's lattice (a = 4.023, c = 4.895 Å), and is 8.5 Å thick, with its lowest 56% of atoms held and Al outermost. In rev-vdW-DF2 it had the lowest surface energy of 27 endings of 9 low-index faces that aren't polar, each in its smallest cell, at chemical potentials midway between those of the film's equilibria with its two neighbouring solids. In rev-vdW-DF2's tests of this slab with Cl, CO and an adatom, a finer k-mesh than the energies' moved an energy of adsorption by up to 0.01 eV (0.9%), a wider cell (where the site was the same) by 0.01 eV (0.9%), and more held layers by 0.04 eV (2.9%), where the percentages are of those energies' mean size.", "method": "Plane-wave PAW DFT in our DFT code. rev-vdW-DF2 made the structures and vibrations, from starts that learned potentials proposed, and r²SCAN+rVV10, optB88-vdW and RPBE are single points on those structures. optB88-vdW is close kin to rev-vdW-DF2, so their agreement shows little, and RPBE has no dispersion, so it binds large fragments too weakly. A star marks what is adsorbed. Each fragment is alone in its cell on a clean face, where a film that grows is crowded and rough. Energies are electronic, with no zero-point energy unless they say so. The slab is Al60Ni30, with its lowest 50 atoms held, in a cell of 1.21 nm² by 27.5 Å, with a dipole correction. Its k-mesh is 2×2 shifted for structures and 3×3 for energies, which are extrapolated from a Gaussian smearing of 0.2 eV. Each energy had a search for lower electronic states. rev-vdW-DF2's also tested for a magnet, and the other methods have spin only where it found one. Wavenumbers are with the slab held still, so by the reduced mass the stretch of a bond to one of its atoms is too low, by up to about half where that atom is much the lighter. Reactants and products are each at their lowest found, and apart, from runs that aren't among those timed here. Atoms count as bonded within 1.22 times the sum of their covalent radii plus 0.1 Å, and hollows of different stacking aren't told apart.", "search": "The learned potential PET-MAD began 18 scans and 40 guesses with the bonds half made, and refined the lowest, which it also tried at 24 other places. Another learned potential climbed from 32 copies of the lowest tops. DFT tried 3 of the lowest paths, and a lower one may exist. Moves between sites and conformers are taken to be faster than the step. One calculator jumped between all these structures, which is the likely cause of any warning on its trajectory's energy.", "known_errors": ["Against 15 barriers of small molecules on Ru, Rh, Ir and NiAl, derived from measurements (three are those of functionals that match molecular beams, one of them RPBE), the mean absolute error was 0.41 eV (46% of the mean size) in rev-vdW-DF2, 0.50 (55%) in r²SCAN+rVV10, 0.35 (39%) in optB88-vdW and 0.16 (18%) in RPBE. On average rev-vdW-DF2 put the 7 from the gas 0.56 eV (77%) too low, the 5 splittings on the surface 0.29 eV (31%) too low and the 3 recombinations 0.28 eV (22%) too high. In rev-vdW-DF2, 29 differences between them of over 0.2 eV (0.87 on average) were 58% off, and 86% had the right sign. So rev-vdW-DF2 missed our pass mark (0.2 eV and 25%, with differences under 50% off and 85% right in sign). RPBE met it. Trends between faces are barely tested. No measured case had a halogen, a precursor or a large ligand, or was on Mo or a silicide.", "In all 26 whole reactions that were checked against tabulated enthalpies (of metal halides, carbonyls and RuO₄), all four methods put the way from the gaseous precursor to the film too far uphill, by a mean 1.6 to 1.9 eV a molecule (47% to 57% of the mean size). Their spread doesn't show this error, and how it's shared among the steps is unknown.", "A random 162 steps were searched again on PET-MAD alone, about three times as hard and from another seed. In rev-vdW-DF2 its top was over 0.1 eV lower (about 14% of a typical barrier) in 24, and that much higher in 11. Only 10 of the lower ones were converged saddles that lead to the products, and those were at most 0.5 eV lower.", "As a test of the program alone, VASP made r²SCAN+rVV10 single points on the same structures for 1099 steps of smaller fragments without spin. Its barriers differed from our DFT code's by a mean 0.004 eV (0.6% of their mean size), and by at most 0.03."], "outcome": "The top is a saddle that was converged on DFT's forces, with a negative curvature along its mode. DFT relaxations from its two sides gave the structures before and after it. Those could stop at 0.05 eV/Å, so either may be a shelf and no true minimum.", "top_above_the_reactants_eV": {"rev-vdW-DF2": 1.81, "r²SCAN+rVV10": 1.92, "optB88-vdW": 1.93, "RPBE": 1.82, "range": "0.12 eV, 6% of their mean size (0.12 eV without RPBE)"}, "reaction_energy_eV": {"rev-vdW-DF2": 0.25, "r²SCAN+rVV10": 0.35, "optB88-vdW": 0.31, "RPBE": 0.19, "range": "0.16 eV, 58% of their mean size (0.10 eV without RPBE)", "signs": "agree"}, "rates": {"about": "By transition-state theory, at kT/h over the highest in free energy of the top and the two sides, with no tunnelling, diffusion or count of equivalent paths. Where two fragments meet, a constant is per site, and is to be multiplied by both coverages. The adsorbate's atoms vibrate harmonically on a rigid slab, with imaginary modes and those under 50 cm⁻¹ raised to that, which understates the entropy of what is loosely bound.", "°C": [200, 300, 400], "forward": {"rev-vdW-DF2_zero_point_change_to_the_top_eV": -0.04, "rev-vdW-DF2_prefactor_over_the_top_at_300_°C_per_s": "7.5e+12", "log10_rate_constant_per_s": {"rev-vdW-DF2": [-6.1, -2.7, -0.4], "r²SCAN+rVV10": [-7.2, -3.7, -1.2], "optB88-vdW": [-7.3, -3.8, -1.3], "RPBE": [-6.2, -2.8, -0.4], "range": [1.2, 1.1, 0.9], "range_without_RPBE": [1.2, 1.1, 0.9]}}, "backward": {"rev-vdW-DF2_zero_point_change_to_the_top_eV": -0.14, "rev-vdW-DF2_prefactor_over_the_top_at_300_°C_per_s": "1.0e+11", "log10_rate_constant_per_s": {"rev-vdW-DF2": [-4.1, -1.5, 0.4], "r²SCAN+rVV10": [-4.2, -1.5, 0.3], "optB88-vdW": [-4.7, -2.0, -0.1], "RPBE": [-4.8, -2.1, -0.1], "range": [0.7, 0.6, 0.5], "range_without_RPBE": [0.6, 0.5, 0.5]}}}, "in_rev-vdW-DF2": {"apart": {"Al(CH3)*": "Al to 4 Al", "H*": "H to 1 Al", "Al*": "Al to 4 Al", "CH4*": "no bond to the slab"}, "along_the_path": {"before": {"eV_against_the_top_on_the_structures_mesh": -1.57, "parting_Al1–C2_Å": 1.97, "forming_C2–H6_Å": 2.9, "bonded": "Al to 4 Al; H to 1 Al"}, "top": {"eV_against_the_top_on_the_structures_mesh": 0.0, "parting_Al1–C2_Å": 2.22, "forming_C2–H6_Å": 1.5, "bonded": "Al to 4 Al"}, "after": {"eV_against_the_top_on_the_structures_mesh": -1.49, "parting_Al1–C2_Å": 3.85, "forming_C2–H6_Å": 1.1, "bonded": "Al to 4 Al"}}, "at_the_top": {"bonds_to_the_slab_Å": {"Al1–Al(s)": [2.65, 2.65, 2.68, 2.74]}, "own_bonds_Å": {"Al1–C2": 2.22, "C2–H3": 1.1, "C2–H4": 1.1, "C2–H5": 1.1, "Al1–H6": 1.73}, "bader_charge_e": -0.31, "bader_charges_e": {"Al1": 0.51, "C2": -0.45, "H3": 0.03, "H4": 0.03, "H5": 0.03, "H6": -0.45}, "work_function_eV": {"clean": 3.87, "with_it": 3.72}, "largest_move_of_a_slab_atom_Å": 0.29, "wavenumbers_cm-1": "1391i 47i 59 94 175 189 215 402 426 743 876 1126 1387 1396 1534 2902 2997 3052", "structure_Å": "Al1 0.00 0.00 1.91; C2 0.73 1.21 3.62; H3 0.17 2.13 3.82; H4 1.80 1.35 3.79; H5 0.38 0.43 4.32; H6 0.89 1.46 2.15; Al(s) 0.99 1.66 0.06; Al(s) -1.06 -1.78 0.12; Al(s) -1.69 1.03 0.16; Al(s) 1.71 -1.00 0.16"}}, "run_times": ["a search for a fragment's poses with the learned potential PET-MAD (95 atoms): 262 s on 16 vCPUs (AMD EPYC).", "a search for a step's saddles with the learned potential PET-MAD (96 atoms): 2,031 s on 16 vCPUs (AMD EPYC).", "rev-vdW-DF2 search for a saddle and its ends in our DFT code, with the learned potential PET-MAD choosing the steps, 2 runs (96 atoms): 983 to 1,636 s each on 16 vCPUs (Intel Xeon).", "rev-vdW-DF2 relaxation of a slab in our DFT code (90 atoms): 31 s on 16 vCPUs (AMD EPYC).", "rev-vdW-DF2 single point on a slab in our DFT code, with a search for lower electronic states, 3 runs (90 to 96 atoms): 22 to 600 s each on 16 vCPUs (AMD EPYC, Intel Xeon).", "r²SCAN+rVV10 single point on a slab in our DFT code, with a search for lower electronic states, 2 runs (90 to 96 atoms): 209 to 217 s each on 16 vCPUs (Intel Xeon).", "optB88-vdW single point on a slab in our DFT code, with a search for lower electronic states, 2 runs (90 to 96 atoms): 58 to 123 s each on 16 vCPUs (Intel Xeon).", "RPBE single point on a slab in our DFT code, with a search for lower electronic states, 2 runs (90 to 96 atoms): 105 to 205 s each on 16 vCPUs (Intel Xeon).", "searches for saddles and their ends with a learned potential, and not DFT (96 atoms): 11 s on one shared H100.", "rev-vdW-DF2 force constants of an adsorbate by finite differences in our DFT code (96 atoms): 467 s on 16 vCPUs (AMD EPYC)."]}